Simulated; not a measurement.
{"property": "core-level binding energies and their shifts (XPS)", "surface": "hydroxylated monoclinic HfO₂(001), with 7.6 bridging OH per nm²", "species": "HCOOH (formic acid), adsorbed whole. 1 of its O is bonded to 1 Hf of the surface. It donates 1 hydrogen bond.", "structure_from": "r²SCAN+rVV10 in our DFT code relaxed it, after a search with a learned potential. It's the lowest structure found in which the adsorbate stays whole, but the search also met a lower product of a reaction. In that functional it lies at -1.29 eV from the clean slab and the free adsorbate.", "series": ["Core levels after adsorption of HCOOH on hydroxylated HfO₂, changing its form and face", "Core levels after adsorption of HCOOH on monoclinic HfO₂(001), changing how the surface is ended"], "slab": "The slab was cut from the bulk crystal, with 4 trilayers, of which the lowest is held. Water was split on it, at places that were sought with the learned potential PET-MAD and ranked in r²SCAN+rVV10. Its back has the same ending, which is held too. Here its cell has 18 H, 74 O, 32 Hf and C in all, on 1.06 nm², which makes 0.95 of the added species per nm².", "definition": "A binding energy is the energy that takes one electron out of that atom's core shell, with the other electrons relaxed and the nuclei held, as in the main line of an X-ray photoelectron spectrum (XPS). It counts from the clean face's vacuum level, with the substrate's own lines held where they are on the clean face, as spectra are aligned in practice. A measured spectrum counts from the sample's Fermi level, and so lies several eV lower, so it's the distances between the lines here, the substrate's included, that compare with one. A shift is this line less the other, so that a positive one is a higher binding energy. Its initial-state part is the change in the depth of the shell's Kohn–Sham level without a hole, and its final-state part is the rest, which is negative where the hole is better screened. Satellites, multiplets and vibrations are left out.", "method": "Plane-wave PAW DFT in VASP 6.6.1, in r²SCAN, HSE06 and PBEsol, all on that one structure, with a cutoff of 450 eV, real-space projectors, Gaussian smearing of 0.05 eV, the Γ point, and the Coulomb kernel cut off across the vacuum. The PAW files are H, O, Hf_sv_GW and C. Each energy is the difference of two self-consistent total energies, with and without the hole (ΔSCF). The hole is spherical and has no spin, and the rest of the core is frozen. The runs have no spin. The electron leaves the slab. Our own classical correction turns the thin slab, with a hole in every cell, into a thick solid with one hole. It treats the hole as a charge in a layered dielectric (after Komsa and Pasquarello, Phys. Rev. Lett. 110, 095505, 2013), whose permittivity is the slab's own answer to a field in r²SCAN. With a hole the bands' fillings are held, with few or no empty bands, so VASP's warnings of too few bands and of their order are expected. The energy is minimised until a step gains under 3 meV, or for at most 16 steps (twice, if those still gain over 30), in PBEsol from the ground state's orbitals, and then in each other functional from the last one's. That aims at the state which grows out of the ground state, though where the hole pulls an empty level down, electrons can drift into it. Charges are Bader's, from critic2, and count the hole's own. They're only a rough guide to a shift, since a hole makes its atom's basin swell, and the border between two atoms of one element moves easily. So a species' gain of Bader electrons overstates what the hole draws from the slab, most of all where its atom is bonded to the surface. A bond here is a distance within about 0.4 Å of the sum of two covalent radii.", "scale": "The calculation gives only differences, so each functional is made to match one measured line of each element, which no shift depends on: O 1s at 539.9 eV in H2O gas (as given by Ozaki et al., 2016); C 1s at 290.84 eV in CH4 gas (as given by Wang and Chong, 2025); Hf 4f7/2 at 14.2 eV from the Fermi level in hafnium (as given by the X-Ray Data Booklet), with HSE06 made to match r²SCAN on HfCl4 gas instead. ", "known_errors": "Our lab check was on OH, water and small molecules on oxides, half of them on TiO₂. r²SCAN missed 14 measured shifts between two lines of one element in one sample by 0.30 eV on average, or 11% of their mean size (HSE06 by 0.31 eV and PBEsol by 0.29 eV), and by 1.1 at most, and had the right sign in 14 of the 14 of 0.2 eV or more. It missed 4 distances between lines of unlike elements by 0.34 eV on average, or 0.16% (HSE06 by 0.26 eV and PBEsol by 0.53 eV), and by 0.5 at most. That met our own marks. It had no case like this one, with such a species on this sort of substrate, so these values' errors may be larger. A transition metal's own line in a compound is less sure: r²SCAN missed 6 measured shifts of Ti, Cr, Fe and Co between gases by 0.45 eV on average, or 18% (HSE06 by 0.30 eV). The scale of Hf is set in a metallic crystal, and carries over to other materials less well. On such scales r²SCAN's binding energies of gases were off from measurements by -0.1 to +0.1 eV for Sn, -1.2 to -0.3 eV for Ti, -1.1 to -0.3 eV for Cr, +0.3 to +0.4 eV for Fe and +0.2 to +0.9 eV for Co (at most 0.3%), and no other element was tested. A distance between such a line and another element's has that error too, and shifts between like compounds should be surer. On the molecules by which we chose the PAW files, r²SCAN's shifts differed on average from those of all-electron PySCF, whose whole core relaxes, by 0.03 eV for O (2%; 8 molecules; 0.05 eV in the final-state part alone), 0.05 eV for C (1%; 10 molecules; 0.03 eV in the final-state part alone) and 0.04 eV for Hf (2%; 3 molecules; 0.25 eV in the final-state part alone). In tests on a few insulators and semiconductors, a line moved by 0.03 eV on average and 0.16 at most with the holes twice as far apart, at the same coverage (21 holes, in PBEsol); by 0.03 eV on average and 0.10 at most with a thicker slab (9 holes, in PBEsol); by 0.01 eV on average and 0.08 at most with a finer k-mesh (15 holes, in PBEsol); by 0.03 eV on average and 0.13 at most with a cutoff of 600 eV and exact projectors (9 holes, in r²SCAN). Between our thin slabs of one compound, the distance of the substrate's own lines from each other varies by up to about 0.4 eV (0.7 in SrTiO₃). No shift of a surface species from a free molecule was checked against measurements, and such a one also has the error of the face's vacuum level. The lines are for this coverage, and include the field of the species in the other cells. In three PBEsol tests outside metals, a quarter of the coverage moved a line by 0.14 to 0.37 eV, or 14 to 27% of the species' change to the vacuum level. A line also depends on its structure: bonds 0.02 Å shorter moved one molecule's Hf 4f by 0.22 eV.", "substrate": {"about": "Its own lines are of a hole on one atom near the clean slab's middle, which is only 5 Å under its outermost atoms, moved by their initial-state shifts to the mean of that element's atoms there.", "binding_energy_eV": {"Hf 4f7/2": {"r²SCAN": 21.39, "HSE06": 21.39, "PBEsol": 21.0}, "O 1s": {"r²SCAN": 535.3, "HSE06": 535.31, "PBEsol": 535.4}}, "standard_deviation_of_those_atoms'_levels_in_r²SCAN_eV": {"Hf": 0.03, "O": 0.16}, "electronic_permittivity_in_the_slab's_middle_in_r²SCAN": 4.3, "change_of_the_vacuum_level_from_the_clean_face's_in_r²SCAN_eV": -0.34}, "lines": [{"line": "O 1s", "atom": "O1", "which_is": "O in HCOOH, bonded to C, and to Hf of the surface", "atoms_like_it_with_itself": 1, "bond_lengths_ang": {"C": [1.24], "surface Hf": [2.32]}, "height_over_the_clean_face's_outermost_heavy_atom_ang": 0.9, "binding_energy_eV": {"r²SCAN": 538.2, "HSE06": 538.2, "PBEsol": 538.2}, "shifts": [{"from": "the substrate's own line", "eV": {"r²SCAN": 2.9, "HSE06": 2.89, "PBEsol": 2.8}, "initial-state_part_in_r²SCAN_eV": 1.46, "final-state_part_in_r²SCAN_eV": 1.44}, {"from": "free HCOOH's O bonded to C", "eV": {"r²SCAN": -0.68, "HSE06": -0.67, "PBEsol": -0.76}, "initial-state_part_in_r²SCAN_eV": 1.06, "final-state_part_in_r²SCAN_eV": -1.74}], "in_r²SCAN": {"bader_charge_without_and_with_the_hole_e": [-1.24, -0.71], "species'_gain_of_bader_electrons_with_the_hole": 0.14, "correction_for_the_hole's_images_already_included_eV": 3.38}}, {"line": "C 1s", "atom": "C2", "which_is": "C in HCOOH, bonded to H and 2 O", "atoms_like_it_with_itself": 1, "bond_lengths_ang": {"H": [1.1], "O": [1.24, 1.29]}, "height_over_the_clean_face's_outermost_heavy_atom_ang": 2.0, "rerun": "So r²SCAN and HSE06 were run again from r²SCAN's own ground state, which stops sooner, with less of that transfer, and those are the values here. Where a transfer is real, the first value may be the better one. PBEsol's correction for the images takes the new dipole too. At first r²SCAN gave 294.33 eV.", "doubt": "Its energy was slow to settle, probably as electrons drifted into a level that the hole pulls down. So every functional's value may include some or all of that transfer, and a measured line may be split, or lie higher. ", "binding_energy_eV": {"r²SCAN": 294.62, "HSE06": 294.94, "PBEsol": 294.31}, "shifts": [{"from": "free HCOOH's C bonded to H and 2 O", "eV": {"r²SCAN": -1.11, "HSE06": -0.97, "PBEsol": -1.27}, "initial-state_part_in_r²SCAN_eV": 0.88, "final-state_part_in_r²SCAN_eV": -1.99}], "in_r²SCAN": {"bader_charge_without_and_with_the_hole_e": [1.64, 0.55], "species'_gain_of_bader_electrons_with_the_hole": 0.37, "correction_for_the_hole's_images_already_included_eV": 3.36}}, {"line": "O 1s", "atom": "O3", "which_is": "O in HCOOH, bonded to H and C", "atoms_like_it_with_itself": 1, "bond_lengths_ang": {"H": [1.04], "C": [1.29]}, "hydrogen_bonds": ["donated to O, 1.50 Å from the H"], "height_over_the_clean_face's_outermost_heavy_atom_ang": 2.3, "binding_energy_eV": {"r²SCAN": 539.14, "HSE06": 539.16, "PBEsol": 539.07}, "shifts": [{"from": "the substrate's own line", "eV": {"r²SCAN": 3.83, "HSE06": 3.85, "PBEsol": 3.66}, "initial-state_part_in_r²SCAN_eV": 2.13, "final-state_part_in_r²SCAN_eV": 1.7}, {"from": "free HCOOH's O bonded to H and C", "eV": {"r²SCAN": -1.62, "HSE06": -1.59, "PBEsol": -1.7}, "initial-state_part_in_r²SCAN_eV": 0.12, "final-state_part_in_r²SCAN_eV": -1.74}], "in_r²SCAN": {"bader_charge_without_and_with_the_hole_e": [-1.23, -0.71], "species'_gain_of_bader_electrons_with_the_hole": 0.17, "correction_for_the_hole's_images_already_included_eV": 3.47}}, {"line": "Hf 4f7/2", "atom": "Hf4", "which_is": "surface Hf bonded to 6 O, and to O of the species", "atoms_like_it_with_itself": 1, "bond_lengths_ang": {"O": [1.99, 2.03, 2.1, 2.17, 2.22, 2.24], "species O": [2.32]}, "height_over_the_clean_face's_outermost_heavy_atom_ang": -1.1, "binding_energy_eV": {"r²SCAN": 21.49, "HSE06": 21.49, "PBEsol": 21.11}, "shifts": [{"from": "the substrate's own line", "eV": {"r²SCAN": 0.1, "HSE06": 0.11, "PBEsol": 0.1}, "initial-state_part_in_r²SCAN_eV": -0.11, "final-state_part_in_r²SCAN_eV": 0.21}], "in_r²SCAN": {"bader_charge_without_and_with_the_hole_e": [2.63, 2.79], "correction_for_the_hole's_images_already_included_eV": 2.97}}], "agreement_of_the_functionals": {"shifts_whose_sign_they_agree_on": 6, "shifts_whose_sign_they_disagree_on": 0, "their_mean_span": "0.13 eV, or 8% of the shifts' mean size"}, "clean_face's_top_atoms'_binding_energies_in_r²SCAN_eV": ["O bonded to H and 2 Hf, 0.0 Å deep: 536.45", "Hf bonded to 6 O, 1.2 Å deep: 21.38", "Hf bonded to 7 O, 1.5 Å deep: 21.54", "O bonded to 2 Hf, 0.3 Å deep: 534.67", "O bonded to 3 Hf, 1.7 Å deep: 535.20", "O bonded to 4 Hf, 2.8 Å deep: 535.68", "O bonded to H and 2 Hf, 0.7 Å deep: 536.60"], "structure": {"about": "In Å, with z along the outward normal. The atoms with lines are numbered, and the rest of the species and the slab's nearest atoms follow.", "cell_ang": [[10.179, 0.0, 0.0], [0.0, 10.368, 0.0], [0.0, 0.0, 24.0]], "atoms": ["O1 0.00 0.00 0.00", "C2 -0.51 -0.22 1.10", "O3 -1.42 -1.10 1.36", "Hf4 -0.75 -0.74 -2.07", "H -1.63 -1.63 0.49", "H -0.19 0.36 1.98", "O -1.59 -2.36 -0.81", "H -1.00 -3.10 -0.61", "O -2.32 0.18 -1.28", "O 0.47 0.76 -2.69", "O -1.33 -2.24 -3.41", "O 1.06 -1.88 -1.67", "O -1.79 0.28 -3.77", "H 1.61 -1.35 -1.06", "H -0.96 2.15 -0.57", "H -3.42 -1.07 -1.34", "O -4.05 -1.80 -1.62", "O 2.99 0.30 -1.22", "Hf -2.87 1.73 -2.43", "O -1.58 2.76 -0.98", "Hf -0.23 1.39 -4.68", "Hf -2.86 -3.43 -2.39", "Hf -2.45 -1.24 -5.09"]}, "run_times": ["the ground state of a slab in VASP, in PBEsol and then r²SCAN and then HSE06, with its answer to a field (125 atoms): 2,042 s on 16 vCPUs (AMD EPYC).", "a core hole of a slab in VASP, in PBEsol and then r²SCAN and then HSE06, 4 runs (125 atoms): 1,047 to 1,683 s each on 16 vCPUs (Intel Xeon).", "a core hole of a slab in VASP, in r²SCAN and then HSE06 (125 atoms): 1,511 s on 16 vCPUs (Intel Xeon)."]}